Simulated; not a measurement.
{"material": "amorphous HfSiO₄", "defect": "interstitial O", "method": "These results are calculated by density functional theory, in the hybrid HSE06 unless a key names another functional. The film is modelled by 6 periodic cells, with no surface, which were chosen from 8 for a low energy, a wide gap and few dangling bonds. First the learned potential PET-MAD-S 1.6 quenched them from the melt at about 70 K/ps, with springs to keep hot anions from pairing. r²SCAN then aged each by keeping whichever of over 100 local disturbances lowered it, and r²SCAN+rVV10 relaxed it to zero stress. Plain r²SCAN then relaxed its atoms once more. Each site is a random hollow of a cell. The film only relaxes about the defect, and isn't melted or annealed with it. The search can move the defect by a bond or more, and to another place at each charge. Our plane-wave PAW DFT code relaxed each charge at fixed volume and spin, first in r²SCAN (500 eV) from distorted starts and from the neighbouring charges' structures, and then in HSE06 (450 eV) from the best of those, at Γ. Spin–orbit coupling and zero-point motion are left out. Charged cells have Kumagai and Oba's correction, and vertical levels that of Gake et al., both in our own code, with the film's dielectric constants from perturbation theory in r²SCAN, at Γ in one to three of its cells.", "known_error": "In our tests, mostly on vacancies, H and main-group guests in oxides and nitrides, a site's thermodynamic level in HSE06 moved by 0.05 eV in VASP at the same structures (root mean square), by 0.2 in a cell four times as large, and by 0.2 with 60% more starts, which moved a mean of six sites by 0.1. Most hardly moved, and a few by 1 eV or more. Those starts moved HSE06's vertical levels by 0.4 eV, and formation energies in both HSE06 and r²SCAN by 0.2, apart from two sites in Si₃N₄. Where we compared them, HSE06's gaps of such cells lay from about 1.5 eV under measured ones (SiO₂ and AlN) to about 1 over (Nb₂O₅), so whether a level near an edge is in a real film's gap isn't settled.", "check_against_measurements": "In HSE06, eleven vertical levels in amorphous oxides were 0.9 eV from measured absorption, photoemission and detrapping energies (root mean square), which misses our bar of 0.6, though an absorption also has the attraction that these leave out. The error in a change was 1.2 eV, against 2.1 for predicting none. HSE06's thermodynamic levels in two silicate glasses failed against redox potentials in melts: under 80% of pairs were in order, and changes were worse than predicting none. A melt compensates each charge and these cells don't, and the errors follow the defect's charge, by about 1 eV for each unit.", "definitions": "A level is the Fermi level at which two relaxed charges are equal in energy, whatever barrier lies between them. A vertical level keeps the atoms of its first charge, and has no attraction between electron and hole. Each method's edges are its own highest filled and lowest empty levels of the same cell with nothing added. They can be tail states, and they and the film's own traps can lie on the miscoordinated atoms that a fast quench leaves. U is the level at which a charge gains an electron less that at which it loses one. It is given only at sites where every carrier is on or beside the defect, so its mean needn't be the difference of the mean levels. A carrier counts as spread if under about half of it lies in a sphere of 15 atoms' volume. So small a cell can't hold a shallow, hydrogen-like state. A state with no unpaired electron is spin-restricted. Each method has its own state of each charge, which is the lowest that it found, except that one with a spread carrier has to be 0.7 eV lower to count, and one with a carrier trapped elsewhere 0.5 eV. Charges that weren't tried can be lower, as the film itself can trap further carriers. A bond is any contact within 0.45 Å of the covalent radii's sum that no third atom bridges at over 80°. Formation energies have the Fermi level at the method's own valence edge, and exchange atoms with O₂ molecules. They leave out what the glass itself gained, where undoing the defect shows a gain. An atom's spin or share is that in its Voronoi cell.", "charges_tried": ["+1", "0", "−1", "−2"], "site": "5 of 6", "place_angstrom": [0.45, 4.88, 0.47], "the_host_cells_atoms_by_number_of_bonds_in_r2scan": {"Hf": {"5": 5, "6": 9, "7": 4}, "O": {"2": 40, "3": 29, "4": 3}, "Si": {"4": 18}}, "structure_before_relaxing_made_from_the_r2scan_host": {"lattice_angstrom": [[11.917, 0.089, -0.048], [0.1, 10.959, -0.023], [-0.044, -0.022, 11.707]], "positions_angstrom": {"Hf1": [8.77, 1.28, 11.3], "Hf2": [3.52, 7.93, 1.06], "Hf3": [5.63, 10.28, 0.23], "Hf4": [7.26, 10.35, 9.0], "Hf5": [11.68, 1.98, 4.82], "Hf6": [3.83, 9.63, 4.35], "Hf7": [6.43, 8.06, 6.2], "Hf8": [4.87, 8.41, 9.19], "Hf9": [7.52, 6.52, 8.94], "Hf10": [10.15, 3.34, 2.2], "Hf11": [7.11, 8.44, 2.9], "Hf12": [7.24, 3.29, 9.19], "Hf13": [11.33, 5.19, 5.19], "Hf14": [0.29, 3.2, 10.49], "Hf15": [1.76, 10.79, 9.39], "Hf16": [8.92, 8.49, 11.28], "Hf17": [0.06, 0.48, 0.44], "Hf18": [10.35, 4.05, 7.98], "O19": [3.36, 3.97, 8.41], "O20": [3.06, 6.53, 9.05], "O21": [10.43, 0.71, 10.25], "O22": [10.52, 1.32, 3.08], "O23": [12.01, 10.23, 8.63], "O24": [5.75, 6.94, 8.07], "O25": [9.33, 9.65, 9.22], "O26": [10.73, 4.71, 10.14], "O27": [1.11, 6.04, 4.98], "O28": [8.04, 8.33, 4.79], "O29": [8.25, 10.84, 2.82], "O30": [1.53, 7.56, 7.08], "O31": [10.36, 8.79, 5.96], "O32": [9.82, 6.41, 4.9], "O33": [5.85, 2.89, 10.71], "O34": [8.52, 4.91, 8.46], "O35": [10.9, 3.3, 6.06], "O36": [6.68, 6.6, 2.67], "O37": [0.69, 7.6, 9.62], "O38": [2.1, 0.93, 7.92], "O39": [6.04, 6.36, 5.38], "O40": [10.88, 8.17, 11.49], "O41": [10.05, 0.55, 7.5], "O42": [5.52, 9.01, 1.8], "O43": [1.62, 1.9, 5.44], "O44": [7.21, 8.32, 9.88], "O45": [6.12, 0.85, 1.35], "O46": [4.07, 4.96, 10.86], "O47": [11.17, 2.48, 0.46], "O48": [8.79, 6.39, 10.75], "O49": [5.72, 9.12, 4.58], "O50": [7.51, 0.25, 7.24], "O51": [1.34, 0.48, 1.91], "O52": [11.59, 3.72, 3.56], "O53": [8.39, 8.41, 1.4], "O54": [8.7, 1.75, 5.4], "O55": [8.72, 2.66, 7.79], "O56": [5.89, 9.38, 7.68], "O57": [8.45, 2.06, 1.49], "O58": [3.17, 10.62, 5.87], "O59": [5.26, 4.59, 3.55], "O60": [1.71, 7.49, 0.34], "O61": [3.64, 10.64, 0.53], "O62": [10.53, 9.63, 3.43], "O63": [11.61, 11.06, 5.31], "O64": [3.98, 2.03, 6.62], "O65": [7.8, 10.4, 11.31], "O66": [11.17, 5.58, 7.12], "O67": [5.84, 3.29, 7.88], "O68": [8.3, 7.44, 7.07], "O69": [1.64, 4.57, 10.28], "O70": [4.63, 8.21, 11.17], "O71": [11.74, 2.81, 8.69], "O72": [3.7, 0.37, 3.22], "O73": [0.91, 9.76, 11.18], "O74": [3.19, 7.84, 5.03], "O75": [5.96, 4.7, 0.99], "O76": [5.39, 10.35, 9.91], "O77": [4.39, 4.5, 6.05], "O78": [10.21, 10.81, 1.0], "O79": [7.63, 1.3, 9.68], "O80": [8.87, 3.71, 3.67], "O81": [2.84, 9.01, 8.9], "O82": [6.82, 2.05, 3.62], "O83": [2.78, 9.19, 2.49], "O84": [6.51, 5.19, 10.09], "O85": [8.66, 3.46, 10.85], "O86": [9.91, 4.9, 1.0], "O87": [6.94, 3.88, 5.46], "O88": [0.75, 8.63, 4.77], "O89": [1.23, 1.33, 10.74], "O90": [4.13, 6.35, 1.94], "Si91": [8.7, 1.27, 6.96], "Si92": [7.29, 1.24, 2.34], "Si93": [7.84, 2.89, 4.58], "Si94": [0.51, 8.15, 11.15], "Si95": [2.66, 1.13, 6.41], "Si96": [5.55, 4.38, 11.16], "Si97": [5.65, 4.84, 5.11], "Si98": [10.5, 10.73, 8.84], "Si99": [9.23, 7.66, 5.71], "Si100": [9.9, 10.86, 2.62], "Si101": [9.46, 4.92, 11.15], "Si102": [11.31, 9.56, 4.89], "Si103": [1.93, 7.63, 8.61], "Si104": [4.38, 3.44, 7.26], "Si105": [5.5, 5.56, 2.29], "Si106": [2.92, 10.8, 1.99], "Si107": [3.04, 4.97, 9.63], "Si108": [1.69, 7.47, 5.45], "O109": [0.45, 4.88, 0.47]}}, "gap_in_hse06_ev": 5.92, "gap_in_r2scan_ev": 4.71, "levels": [{"charges": "+1/0", "above_valence_edge_in_hse06_ev": 1.38, "below_conduction_edge_in_hse06_ev": 4.54, "above_valence_edge_in_r2scan_ev": 0.38}, {"charges": "0/−1", "above_valence_edge_in_hse06_ev": 1.97, "below_conduction_edge_in_hse06_ev": 3.95, "above_valence_edge_in_r2scan_ev": 1.03}, {"charges": "−1/−2", "above_valence_edge_in_hse06_ev": 2.27, "below_conduction_edge_in_hse06_ev": 3.65, "above_valence_edge_in_r2scan_ev": 1.48}], "vertical_levels": [{"from_charge": "+1", "to_charge": "0", "above_valence_edge_in_hse06_ev": 3.5, "below_conduction_edge_in_hse06_ev": 2.42}, {"from_charge": "0", "to_charge": "−1", "above_valence_edge_in_hse06_ev": 6.21, "below_conduction_edge_in_hse06_ev": -0.29, "notes_on_hse06": ["Here it lies within the conduction band."]}, {"from_charge": "−1", "to_charge": "−2", "above_valence_edge_in_hse06_ev": 4.34, "below_conduction_edge_in_hse06_ev": 1.58}, {"from_charge": "−2", "to_charge": "−1", "above_valence_edge_in_hse06_ev": 0.31, "below_conduction_edge_in_hse06_ev": 5.61}], "u_by_charge_in_hse06_ev": {"0": 0.59, "−1": 0.3}, "states_in_hse06": [{"charge": "+1", "unpaired_electrons": 1, "carriers": "on or beside the defect", "lowest_of_the_charges_tried_at_fermi_levels": "below 1.38 eV", "formation_energy_in_hse06_ev": -0.12, "formation_energy_in_r2scan_ev": 0.7, "correction_included_in_hse06_ev": 0.2, "bonds_of_the_added_O": "O at 1.31, Hf at 2.26 Å", "O_atoms_that_moved_over_1.2_angstrom_and_may_have_moved_the_defect": 1, "new_bonds_between_anions": ["O86–O109 at 1.31 Å"], "atoms_with_most_spin": [{"atom": "O109", "spin": 0.6}, {"atom": "O86", "spin": 0.39, "from_the_added_atom_angstrom": 1.3, "bonds": "O at 1.31, Si at 2.00, Hf at 2.19 Å"}], "unpaired_electrons_tried_in_either_method": [1, 3], "starts": {"HSE06": 1, "r²SCAN": 26}, "largest_force_ev_per_angstrom": 0.039, "relaxed_positions_of_atoms_that_moved_over_0.15_angstrom": {"Hf5": [11.84, 1.9, 4.86], "Hf10": [10.23, 3.26, 2.29], "Hf18": [10.47, 3.88, 7.99], "O34": [8.74, 4.87, 8.9], "O35": [11.01, 3.18, 6.11], "O43": [1.77, 1.85, 5.48], "O46": [4.13, 5.11, 10.79], "O47": [11.31, 2.55, 0.56], "O52": [11.68, 3.63, 3.65], "O58": [3.35, 10.63, 5.93], "O64": [4.12, 2.02, 6.76], "O67": [5.87, 3.59, 7.86], "O68": [8.3, 7.28, 7.04], "O71": [11.87, 2.78, 8.76], "O86": [9.61, 4.78, 0.85], "Si95": [2.82, 1.12, 6.48], "Si101": [9.28, 4.89, 10.59], "O109": [-1.28, 5.23, 1.51]}}, {"charge": "0", "unpaired_electrons": 0, "carriers": "on or beside the defect", "lowest_of_the_charges_tried_at_fermi_levels": "above 1.38 eV and below 1.97 eV", "formation_energy_in_hse06_ev": 1.26, "formation_energy_in_r2scan_ev": 1.08, "bonds_of_the_added_O": "O at 1.47, Hf at 2.29, Hf at 2.31, Hf at 2.40 Å", "O_atoms_that_moved_over_1.2_angstrom_and_may_have_moved_the_defect": 1, "new_bonds_between_anions": ["O47–O109 at 1.47 Å"], "other_minima": [{"uncorrected_energy_over_this_in_hse06_ev": 1.13, "unpaired_electrons": 2}], "unpaired_electrons_tried_in_either_method": [0, 2], "starts": {"HSE06": 4, "r²SCAN": 27}, "largest_force_ev_per_angstrom": 0.011, "relaxed_positions_of_atoms_that_moved_over_0.15_angstrom": {"O47": [10.89, 2.47, 0.18], "O69": [1.64, 4.74, 10.2], "O109": [0.11, 2.74, 1.09]}}, {"charge": "−1", "unpaired_electrons": 1, "carriers": "on or beside the defect", "lowest_of_the_charges_tried_at_fermi_levels": "above 1.97 eV and below 2.27 eV", "formation_energy_in_hse06_ev": 3.24, "formation_energy_in_r2scan_ev": 2.11, "correction_included_in_hse06_ev": 0.1, "bonds_of_the_added_O": "Hf at 2.27, Hf at 2.33, Hf at 2.33 Å", "O_atoms_that_moved_over_1.2_angstrom_and_may_have_moved_the_defect": 1, "atoms_with_most_spin": [{"atom": "O109", "spin": 0.77}, {"atom": "O47", "spin": 0.22, "from_the_added_atom_angstrom": 2.0, "bonds": "Hf at 2.13, Hf at 2.14, Hf at 2.24, Hf at 2.31 Å"}], "unpaired_electrons_tried_in_either_method": [1], "starts": {"HSE06": 2, "r²SCAN": 28}, "largest_force_ev_per_angstrom": 0.053, "relaxed_positions_of_atoms_that_moved_over_0.15_angstrom": {"Hf14": [0.29, 3.31, 10.64], "Hf17": [0.09, 0.63, 0.52], "O21": [10.37, 0.53, 10.21], "O25": [9.25, 9.56, 9.12], "O47": [10.66, 2.34, 0.16], "O51": [1.35, 0.35, 1.98], "O69": [1.6, 4.67, 10.17], "O71": [11.66, 2.8, 8.86], "O109": [0.41, 2.85, 1.15]}}, {"charge": "−2", "unpaired_electrons": 0, "lowest_of_the_charges_tried_at_fermi_levels": "above 2.27 eV", "formation_energy_in_hse06_ev": 5.51, "formation_energy_in_r2scan_ev": 3.6, "correction_included_in_hse06_ev": 0.66, "bonds_of_the_added_O": "Hf at 2.05, Hf at 2.09, Hf at 2.10 Å", "O_atoms_that_moved_over_1.2_angstrom_and_may_have_moved_the_defect": 4, "other_minima": [{"uncorrected_energy_over_this_in_hse06_ev": 0.17, "unpaired_electrons": 0}, {"uncorrected_energy_over_this_in_hse06_ev": 0.32, "unpaired_electrons": 0}], "unpaired_electrons_tried_in_either_method": [0], "starts": {"HSE06": 3, "r²SCAN": 15}, "largest_force_ev_per_angstrom": 0.014, "relaxed_positions_of_atoms_that_moved_over_0.15_angstrom": {"Hf1": [7.87, 1.77, 11.55], "Hf2": [3.4, 7.77, 1.13], "Hf3": [5.74, 9.79, 0.41], "Hf4": [7.22, 10.49, 9.07], "Hf6": [3.79, 9.57, 4.17], "Hf9": [7.62, 6.64, 9.02], "Hf10": [10.34, 3.33, 2.03], "Hf11": [6.84, 8.49, 3.02], "Hf12": [7.33, 3.42, 9.02], "Hf14": [0.42, 3.26, 10.46], "Hf16": [8.94, 8.84, 11.38], "Hf17": [-0.28, 0.7, 0.41], "O19": [3.34, 4.07, 8.27], "O20": [3.18, 6.58, 9.15], "O21": [10.54, 0.88, 10.29], "O22": [10.9, 1.18, 2.93], "O25": [9.29, 9.84, 9.41], "O29": [8.55, 11.06, 2.94], "O30": [1.72, 7.46, 7.13], "O33": [6.1, 2.91, 10.79], "O38": [2.09, 0.74, 7.87], "O42": [5.0, 8.58, 2.13], "O44": [7.28, 8.45, 9.95], "O45": [6.13, -0.44, 2.36], "O46": [4.12, 4.74, 10.8], "O47": [9.57, 1.84, 0.88], "O49": [5.65, 9.09, 4.71], "O51": [1.3, 0.43, 1.59], "O53": [7.66, 8.6, 1.15], "O54": [8.88, 1.73, 5.41], "O55": [8.75, 2.77, 7.68], "O57": [6.81, 1.82, 1.45], "O58": [3.19, 10.59, 5.72], "O61": [3.75, 10.37, 0.54], "O65": [7.61, 10.65, 11.37], "O70": [4.74, 8.03, 11.29], "O71": [11.83, 2.92, 8.61], "O72": [3.5, 0.3, 3.09], "O73": [0.76, 9.81, 11.15], "O75": [6.05, 4.82, 0.93], "O76": [5.39, 10.28, 10.1], "O77": [4.51, 4.39, 5.94], "O78": [10.3, 10.3, 1.06], "O79": [7.62, 1.44, 9.54], "O80": [8.77, 3.27, 3.32], "O82": [6.7, 1.68, 4.03], "O83": [2.51, 9.11, 2.44], "O85": [8.51, 3.72, 10.84], "O87": [7.13, 3.88, 5.35], "O88": [0.76, 8.68, 4.99], "O90": [4.0, 6.09, 1.9], "Si92": [7.01, 0.86, 2.69], "Si93": [7.88, 2.7, 4.52], "Si97": [5.8, 4.8, 5.06], "Si98": [10.51, 10.87, 8.97], "Si100": [10.1, 10.79, 2.6], "Si106": [2.78, 10.67, 1.83], "O109": [-0.09, 2.77, 0.66]}}]}